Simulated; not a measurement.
{"formula": "Mg2Pd4Sn3", "space_group": "C2/m", "property": "Bader charges", "method": {"name": "r²SCAN, with Bader's analysis of the density", "program": "our DFT code", "known_error": "In our tests on over 100 crystals, our DFT code's and VASP's mean charges of an element differed by 0.01 e in the median, and by about 0.3 e at most, in perchlorates, where our DFT code's match a calculation with all the electrons."}, "notes": ["Sites are numbered by element in the order of the structure's list, and are given only where an element's atoms differ by 0.05 e or more.", "A Bader charge is not an oxidation state: in a salt it's usually smaller, and in an alloy it also counts how the atoms share the space.", "Our own script averages the atoms' charges, and gives any maximum of the density on a bond between two like atoms of a non-metal or metalloid to those atoms.", "Electrons between the atoms, as in an electride, count as an atom's unless the density has a maximum there.", "The values leave out spin–orbit coupling."], "structure": {"cell": {"a": 7.924, "b": 4.556, "c": 9.528, "beta": 105.62}, "sites": [["Mg", "4i", 0.4008, 0, 0.1998], ["Pd", "4i", 0.1011, 0, 0.3023], ["Pd", "4i", 0.2957, 0, 0.8918], ["Sn", "2a", 0, 0, 0], ["Sn", "4i", 0.1988, 0, 0.5969]], "relaxed_in": "r²SCAN", "starting_structure": "a calculated one from the Alexandria database"}, "values": {"mean_charges_e": {"Mg": 1.61, "Pd": -1.02, "Sn": 0.29}, "charges_of_unlike_sites_e": {"Pd1": -1.09, "Pd2": -0.95, "Sn1": 0.25, "Sn2": 0.31}, "mean_basin_volumes_Å3": {"Mg": 5.9, "Pd": 22.1, "Sn": 21.8}}, "ground_state": {"method": "r²SCAN", "program": "our DFT code", "energy_above_hull_meV_per_atom": 22, "magnetic_order": "none"}, "notes_on_the_results": {"notes": ["The remaining notes are on the crystal's structure and ground state.", "The crystal's structure is within 0.1 Å of space group R-3m."]}, "run_times": {"this_property": ["Our DFT code, r²SCAN single point with Bader charges (9 atoms, 576 k-points): 15 s on 16 vCPUs (AMD EPYC)."]}}